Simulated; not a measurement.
{"formula": "Cs2TeI2Br4", "space_group": "I4/mmm", "property": "relaxed structure and formation energy", "method": {"name": "r²SCAN+rVV10", "program": "dft"}, "notes": ["The values with spin–orbit coupling rest on a further run, with no atom moved. All the others leave it out.", "The hull is built from a list of measured and predicted phases of these elements, in the same method. Most of those were relaxed by a learned potential and then loosely by DFT, which in a few left the potential's cell as it was.", "The formation energy is relative to bcc Cs, trigonal Te, solid I₂ and solid Br₂.", "Our list of phases has no other structure of this formula, so none was compared.", "The gap of a halide in r²SCAN+rVV10 is typically 25 to 35% too narrow, by our tests.", "With spin–orbit coupling a gap in r²SCAN+rVV10 is usually too narrow, so it needn't be nearer the real one than the gap without."], "structure": {"cell": {"a": 7.948, "c": 11.041}, "sites": [["Cs", "4d", 0, 0.5, 0.25], ["Te", "2a", 0, 0, 0], ["I", "4e", 0, 0, 0.2658], ["Br", "8h", 0.242, 0.242, 0]], "relaxed_in": "r²SCAN+rVV10", "before_relaxation": {"source": "a calculated one from the Open Quantum Materials Database", "space_group": "I4/m", "cell": {"a": 8.092, "c": 11.361}, "sites": [["Cs", "4d", 0, 0.5, 0.25], ["Te", "2a", 0, 0, 0], ["I", "4e", 0, 0, 0.2606], ["Br", "8h", 0.2241, 0.2548, 0]]}}, "values": {"formation_energy_eV_per_atom": -1.145, "energy_above_hull_meV_per_atom": 8, "cohesive_energy_eV_per_atom": 2.58, "band_gap_eV": 1.59, "gap_is_direct": false, "least_direct_gap_eV": 2.09, "density_g_per_cm3": 4.6, "volume_Å3_per_atom": 38.75, "magnetic_order": "none", "formation_energy_with_spin_orbit_eV_per_atom": -1.137, "band_gap_with_spin_orbit_eV": 1.49, "least_direct_gap_with_spin_orbit_eV": 1.89, "dimensions_of_bonding": 3, "is_polar": false, "nearest_neighbours_Å": {"Te–Br": 2.72, "Te–I": 2.93, "Cs–Br": 3.94}, "neighbours": {"Cs": "8 Br at 3.94 Å and 4 I at 3.98 Å [CsBr₈I₄ cuboctahedron]", "Te": "4 Br at 2.72 Å and 2 I at 2.93 Å [TeBr₄I₂ octahedron]", "I": "1 Te at 2.93 Å and 4 Cs at 3.98 Å", "Br": "1 Te at 2.72 Å and 4 Cs at 3.94 Å"}, "lowest_mixture_of_other_formulas": [{"formula": "Cs2TeBr6", "space_group": "Fm-3m", "share_of_atoms": 0.667, "formation_energy_eV_per_atom": -1.253, "structure_is_from": "the Materials Project"}, {"formula": "Cs2TeI6", "space_group": "Fm-3m", "share_of_atoms": 0.333, "formation_energy_eV_per_atom": -0.954, "structure_is_from": "the Materials Project"}], "energy_above_that_mixture_meV_per_atom": 8}, "measured": ["Measured on Cs2TeBr4I2 (alloy, Fm-3m): band gap 1.73 eV (300 K, UV-vis absorption).", "Measured on Cs2TeBr4I2 (alloy, Fm-3m): optical gap 1.73 eV (300 K, UV-visible absorption onset)."], "notes_on_the_results": {"notes": ["DFT reaches this structure both by itself and after a learned potential has taken the relaxation's first steps. No distortion of lower symmetry was looked for, except any that an order of spins or orbitals brings, so the crystal may be unstable against one.", "The crystal's relaxation began in space group I4/m with 9 atoms in the primitive cell, and ended within 0.03 Å of the higher symmetry of space group I4/mmm.", "No moments survive from a start with parallel spins.", "The band gap is indirect, from the zone-boundary point k = (0, 0, 1) to the zone-boundary point k = (0.5, 0, 0.5). The least direct gap lies at the zone-boundary point k = (0.5, 0, 0.5). Here k is in the reciprocal axes of the conventional cell."], "on_the_method": {"known_error": "On compounds with a large volume per atom in our tests, it missed measured formation enthalpies by 0.06 eV per atom and volumes by 1.7% on average. Its competing phases and elements may have used any of our builds. Put on one zero, their energies agreed within 0.13 meV per atom in nine of ten, but about one magnetic run in fifty ended in another state."}}, "run_times": {"relaxation_and_ground_state": ["The learned potential PET-MAD, first guess at the structure, which DFT may not use (9 atoms): 14 s on 4 vCPUs (AMD EPYC).", "r²SCAN+rVV10 single point, 3 runs (9 atoms): from 7 s (16 k-points) to 16 s (3×3×3 k-mesh, spin-polarised) on 4 vCPUs, summing to 34 s.", "r²SCAN+rVV10 relaxation, 2 runs (9 atoms): 13 s (16 k-points, 5 steps) and 24 s (3×3×3 k-mesh, 8 steps) on 4 vCPUs.", "r²SCAN+rVV10 relaxation (9 atoms, 5×5×5 k-mesh, 2 steps): 7 s on 16 vCPUs (AMD EPYC).", "r²SCAN+rVV10 single point with band energies, 2 runs (9 atoms, 3×3×3 k-mesh): 9 s (bands at 11 k-points) and 17 s (bands at 37 k-points) on 4 vCPUs.", "r²SCAN+rVV10+SOC single point with band energies, 2 runs (9 atoms, 16 k-points): 5 s (bands at 10 k-points) and 11 s (with a search for the band edges over many further k-points) on 16 vCPUs.", "Together these used 14 vCPU-minutes."]}}